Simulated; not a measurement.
{"material": "amorphous SiO₂/largely crystalline HfO₂ with an oxide layer of 50% Sc and 50% Ta, at 10.9×10¹⁴ cations/cm²", "family": "thinner and thicker dipole layers between amorphous silica and largely crystalline hafnia", "design": {"dopant": "Ta", "codopant": "Sc", "share": 50, "cations": 12}, "added_cations_1e14_per_cm2": {"Sc": 5.44, "Ta": 5.44}, "method": "Learned potentials made this structure. NEP89 quenched the two films, and PET-MAD relaxed them, and then, with every mass set to 25 u, melted the middle of the stack at 5000 K, held it at 3200 K for 4.5 ps, cooled it to 1400 K in 9 ps and then to 100 K, and relaxed it. r²SCAN at 500 eV (PAW, Γ point, dipole correction) then relaxed it for up to 12 steps, towards 0.12 eV/Å. Atoms tagged 0 stayed where the potentials put them, and those tagged 2 moved as one body. The undoped stacks' and crystalline oxides' values were calculated beforehand in the DFT code, with the same PAW files. A threshold shift is the vacuum step of a blank, which is the same stack with a layer of HfO₂, less this stack's. The blank's layer has as many cations as this one. What HSE06 adds to the blank is taken from a blank with eight. No cell was tested for whether bonds still join the silica to the hafnia.", "check_against_measurements": "At this dose the method failed its check. With La, Al and Y, mean shifts from the blank were 0.37 V off, where predicting no shift gives 0.29, though the three came out in the measured order. From the stack with no layer, which wasn't the check's zero, they were 0.20 V off. The measured values were interpolated or scaled from other doses, and the other elements and quantities are unchecked at this one. Measured with Sc alone, in other stacks: −0.05 V for a whole film of its oxide, with fixed charge taken out (Adachi et al., ECS Transactions 11(4), 157, 2007). Measured with Ta alone, in other stacks: about +0.1 V from a cap of unknown dose (Sato et al., VLSI Symposium 2008).", "limits": "There is no silicon channel, gate metal or fixed charge, and the layer was put at the interface by hand. The potentials have no explicit long-range electrostatics. PET-MAD's energies favour large dipoles more than r²SCAN's do, so it probably exaggerates differences between layers. The slab's free faces can set its gap. The melt's height is fixed by an assumed volume for each oxide, which the added thickness mostly repeats.", "note": "This is one small glass. Its step scatters from glass to glass by 0.6 to 1.2 V, depending on the layer, so only the mean of many is a prediction. A state's shares are as the DFT code divides it among the atoms, and another division would give other shares.", "zero_of_the_shifts": "The blank only adds HfO₂ to HfO₂, which should shift nothing, yet its vacuum step lies 0.41 ± 0.05 V from that of the stack with no layer, for an unknown cause. So the zero of these shifts is unsure by about that much, and those from the blank were mostly more negative than the measured ones. This layer's mean shift is negative from the blank and positive from the stack with no layer, so the calculation doesn't show which way it moves a threshold.", "threshold_shift_of_all_cells_V": {"mean": -0.111, "standard_error": 0.075, "cells": 128, "mean_from_the_stack_with_no_layer": 0.299}, "r2SCAN": {"vacuum_step_hafnia_less_silica_eV": -0.42, "slab_gap_eV": 3.665, "highest_filled_state_shares": {"O": 0.96, "Si": 0.0, "Hf": 0.04, "Ta": 0.0, "Sc": 0.0}, "lowest_empty_state_shares": {"O": 0.33, "Si": 0.04, "Hf": 0.0, "Ta": 0.62, "Sc": 0.01}, "threshold_shift_V": -1.571, "largest_force_left_eV_per_angstrom": 0.068, "dopants": {"Sc": {"effective_coordination_number": 5.11, "oxygen_bond_angstrom": 2.085, "share_of_its_oxygens_on_Si": 0.26, "share_of_its_oxygens_on_Hf": 0.52}, "Ta": {"effective_coordination_number": 4.77, "oxygen_bond_angstrom": 1.917, "share_of_its_oxygens_on_Si": 0.38, "share_of_its_oxygens_on_Hf": 0.27}}, "Si_O_Si_bridges": 41, "oxygens_on_one_Si": 14, "O_O_bonds": 0}, "structure_from_the_learned_potentials": {"cell_angstrom": [10.5, 10.5, 31.0], "elements": "O O Si O Si Si Si O O O O Si O O O O O O O Si O Si O Si O Si Si O O Si O Si O O O O O Si O O Si O Si Si O O Si O O O O Si Si O O O Si O Si O O O O O O O O Si O Si Si O Hf O O Hf O Hf O O Hf O Hf O O O O O Hf Hf O O Hf O O O O Hf O O Hf O O O O O O O Hf Hf O O O O Hf O Hf O Hf Hf O O Hf Hf Hf O O Hf O O Hf O Hf O O O O Hf O Hf O O O O O O O O Ta Ta Ta Sc Sc O O Sc O O Ta O O O O O O O O O O O Ta Sc O Sc O O O Ta Sc O", "tags": "011100011011011010010101011011011011110001000101111110110001100010011101221111111222212112211211212112111122122121222221122211212222211122112121111111111111111111111111111111111111", "positions_angstrom": [[1.367, 3.552, 9.096], [2.658, 4.49, 12.993], [6.762, 5.078, 9.568], [5.38, 1.39, 15.698], [2.68, 0.043, 7.301], [1.785, 3.06, 7.6], [7.221, 2.867, 5.985], [6.42, 7.814, 12.343], [6.049, 10.092, 11.515], [1.906, 1.447, 7.533], [6.198, 1.664, 10.173], [5.202, 7.084, 11.426], [5.672, 4.278, 8.688], [8.623, 7.444, 14.292], [4.59, 6.027, 12.447], [3.459, 10.0, 8.647], [3.684, 2.207, 13.729], [0.466, 3.497, 6.675], [2.461, 7.602, 8.627], [1.006, 4.695, 13.017], [6.526, 1.433, 5.584], [1.37, 7.672, 13.203], [8.234, 2.994, 7.337], [6.971, 0.248, 10.348], [9.153, 5.465, 6.607], [4.354, 2.544, 15.209], [5.085, 8.835, 15.487], [6.089, 9.77, 6.818], [6.374, 9.333, 16.393], [6.411, 9.396, 12.925], [8.081, 5.749, 8.926], [0.127, 8.833, 10.959], [0.477, 4.316, 11.531], [5.876, 3.805, 6.198], [2.251, 2.443, 11.43], [9.353, 7.884, 11.257], [6.07, 6.31, 10.332], [1.01, 3.088, 10.586], [10.291, 7.312, 7.92], [7.688, 7.738, 7.395], [4.943, 3.433, 7.509], [5.205, 9.494, 13.989], [8.811, 6.591, 7.728], [9.366, 3.856, 6.455], [3.839, 0.305, 6.153], [4.089, 8.077, 10.755], [5.399, 0.698, 6.55], [10.374, 1.988, 10.418], [9.474, 0.576, 15.22], [8.443, 4.152, 18.57], [1.432, 8.1, 11.649], [6.806, 3.766, 13.9], [6.172, 2.867, 11.255], [5.242, 8.067, 8.608], [7.191, 4.0, 10.689], [0.572, 6.229, 13.274], [3.756, 8.474, 9.179], [8.5, 3.417, 5.065], [6.584, 8.789, 7.985], [4.635, 3.38, 11.457], [8.348, 0.622, 11.027], [1.533, 9.385, 7.005], [3.312, 3.668, 7.298], [7.314, 9.8, 9.034], [0.489, 3.833, 14.286], [0.505, 9.265, 9.397], [5.182, 1.82, 7.74], [9.752, 1.081, 11.599], [6.649, 2.572, 12.782], [3.367, 3.082, 12.408], [1.046, 8.33, 8.183], [0.09, 10.232, 11.796], [8.443, 9.643, 24.4], [4.945, 0.578, 25.927], [4.998, 10.168, 18.56], [1.378, 0.362, 20.313], [1.469, 9.406, 22.247], [4.914, 5.836, 19.783], [10.189, 9.522, 20.275], [4.845, 9.366, 22.243], [10.001, 2.773, 21.829], [10.19, 5.51, 24.119], [1.438, 4.391, 24.404], [3.193, 0.255, 24.116], [3.191, 5.502, 24.109], [5.56, 4.804, 18.006], [10.193, 0.26, 24.108], [4.922, 4.068, 22.365], [1.588, 5.298, 20.432], [6.693, 6.978, 25.501], [1.441, 0.577, 25.929], [5.016, 7.396, 18.444], [4.927, 0.168, 20.643], [1.438, 3.019, 25.878], [3.398, 4.146, 20.13], [8.374, 1.532, 22.058], [4.938, 3.02, 25.882], [8.69, 5.716, 19.913], [3.19, 2.976, 23.922], [1.463, 8.44, 18.035], [6.654, 2.811, 21.881], [8.44, 5.83, 25.935], [1.323, 1.693, 21.78], [1.624, 4.201, 22.194], [1.386, 6.852, 21.853], [9.818, 1.567, 20.028], [10.191, 8.233, 23.921], [6.692, 8.232, 23.918], [6.762, 7.822, 21.83], [10.192, 6.98, 25.506], [4.942, 5.829, 25.924], [3.028, 6.731, 19.936], [10.193, 2.984, 23.921], [8.682, 6.858, 21.681], [3.193, 6.975, 25.497], [3.192, 8.228, 23.913], [10.194, 1.727, 25.502], [6.694, 0.259, 24.11], [6.693, 1.725, 25.506], [3.323, 2.869, 21.833], [8.391, 4.086, 22.256], [8.443, 0.577, 25.928], [1.442, 9.642, 24.4], [3.192, 1.725, 25.506], [10.281, 8.157, 21.8], [4.979, 1.57, 22.122], [8.442, 8.272, 25.874], [3.137, 8.015, 21.728], [4.941, 8.27, 25.871], [8.444, 3.019, 25.876], [4.942, 4.387, 24.403], [6.693, 5.506, 24.112], [8.442, 4.394, 24.406], [3.355, 1.485, 20.233], [8.447, 9.353, 22.236], [6.656, 9.24, 20.422], [1.444, 8.27, 25.872], [4.943, 9.641, 24.4], [10.268, 4.177, 20.344], [8.346, 0.147, 20.489], [1.444, 5.829, 25.93], [7.506, 2.048, 17.43], [6.687, 2.98, 23.925], [0.07, 6.596, 19.607], [6.673, 1.464, 20.179], [6.82, 6.636, 20.071], [1.522, 4.123, 18.34], [5.297, 3.961, 14.681], [9.308, 9.12, 14.756], [6.23, 0.632, 17.385], [9.596, 2.373, 14.846], [6.842, 8.294, 18.486], [1.431, 4.354, 16.306], [10.402, 2.876, 16.498], [5.107, 2.167, 18.175], [8.282, 6.73, 12.571], [2.836, 7.441, 13.818], [8.536, 7.131, 18.378], [4.052, 6.077, 14.32], [6.395, 4.117, 20.318], [9.732, 1.951, 12.955], [0.369, 6.064, 16.671], [3.093, 9.455, 20.218], [3.741, 9.081, 16.284], [4.911, 6.877, 21.676], [7.82, 9.785, 13.576], [0.526, 8.752, 14.075], [3.19, 2.888, 16.293], [9.528, 8.701, 16.544], [7.696, 10.202, 18.407], [10.433, 7.46, 17.743], [10.313, 2.886, 18.546], [7.912, 3.166, 14.945], [3.063, 2.644, 18.465], [2.959, 5.42, 15.608], [5.254, 7.195, 15.187], [7.333, 5.124, 13.275], [6.61, 3.401, 18.55], [3.465, 8.634, 18.213], [1.43, 1.439, 18.599]]}, "structure_after_r2SCAN": {"cell_angstrom": [10.5, 10.5, 31.0], "elements": "O O Si O Si Si Si O O O O Si O O O O O O O Si O Si O Si O Si Si O O Si O Si O O O O O Si O O Si O Si Si O O Si O O O O Si Si O O O Si O Si O O O O O O O O Si O Si Si O Hf O O Hf O Hf O O Hf O Hf O O O O O Hf Hf O O Hf O O O O Hf O O Hf O O O O O O O Hf Hf O O O O Hf O Hf O Hf Hf O O Hf Hf Hf O O Hf O O Hf O Hf O O O O Hf O Hf O O O O O O O O Ta Ta Ta Sc Sc O O Sc O O Ta O O O O O O O O O O O Ta Sc O Sc O O O Ta Sc O", "tags": "011100011011011010010101011011011011110001000101111110110001100010011101221111111222212112211211212112111122122121222221122211212222211122112121111111111111111111111111111111111111", "positions_angstrom": [[1.367, 3.552, 9.096], [2.694, 4.396, 12.928], [6.769, 5.07, 9.565], [5.379, 1.319, 15.621], [2.68, 0.043, 7.301], [1.785, 3.06, 7.6], [7.221, 2.867, 5.985], [6.408, 7.796, 12.315], [6.052, 10.09, 11.503], [1.906, 1.447, 7.533], [6.211, 1.649, 10.124], [5.196, 7.064, 11.408], [5.672, 4.278, 8.688], [8.722, 7.398, 14.152], [4.604, 5.953, 12.376], [3.459, 10.0, 8.647], [3.71, 2.103, 13.65], [0.466, 3.497, 6.675], [2.461, 7.602, 8.627], [1.057, 4.638, 12.971], [6.526, 1.433, 5.584], [1.451, 7.629, 13.175], [8.234, 2.994, 7.337], [6.972, 0.238, 10.34], [9.153, 5.465, 6.607], [4.356, 2.464, 15.132], [5.083, 8.764, 15.432], [6.089, 9.77, 6.818], [6.374, 9.273, 16.32], [6.408, 9.373, 12.907], [8.081, 5.749, 8.926], [0.126, 8.797, 10.949], [0.49, 4.241, 11.505], [5.876, 3.805, 6.198], [2.269, 2.348, 11.372], [9.355, 7.832, 11.174], [6.098, 6.317, 10.316], [1.021, 3.016, 10.564], [10.291, 7.312, 7.92], [7.688, 7.738, 7.395], [4.943, 3.433, 7.509], [5.188, 9.452, 13.948], [8.811, 6.591, 7.728], [9.366, 3.856, 6.455], [3.839, 0.305, 6.153], [4.088, 8.069, 10.746], [5.399, 0.698, 6.55], [10.416, 1.89, 10.358], [9.55, 0.538, 15.1], [8.455, 4.136, 18.462], [1.44, 8.081, 11.623], [6.807, 3.728, 13.848], [6.184, 2.839, 11.216], [5.242, 8.067, 8.608], [7.205, 3.982, 10.665], [0.685, 6.177, 13.23], [3.756, 8.474, 9.179], [8.5, 3.417, 5.065], [6.584, 8.789, 7.985], [4.644, 3.33, 11.396], [8.347, 0.618, 11.003], [1.533, 9.385, 7.005], [3.312, 3.668, 7.298], [7.314, 9.8, 9.034], [0.513, 3.794, 14.236], [0.505, 9.265, 9.397], [5.182, 1.82, 7.74], [9.756, 1.048, 11.57], [6.662, 2.531, 12.734], [3.385, 2.994, 12.346], [1.046, 8.33, 8.183], [0.042, 10.174, 11.824], [8.457, 9.539, 24.276], [4.959, 0.475, 25.803], [4.999, 10.098, 18.47], [1.404, 0.253, 20.183], [1.479, 9.319, 22.125], [4.914, 5.743, 19.682], [10.208, 9.426, 20.152], [4.882, 9.244, 22.134], [10.002, 2.668, 21.709], [10.205, 5.407, 23.994], [1.453, 4.288, 24.28], [3.207, 0.151, 23.991], [3.206, 5.399, 23.985], [5.572, 4.817, 17.774], [10.207, 0.156, 23.983], [4.943, 3.978, 22.227], [1.618, 5.205, 20.323], [6.707, 6.875, 25.376], [1.455, 0.473, 25.804], [5.045, 7.333, 18.379], [4.951, 0.068, 20.562], [1.452, 2.916, 25.754], [3.413, 4.058, 20.004], [8.401, 1.431, 21.982], [4.952, 2.917, 25.758], [8.746, 5.634, 19.866], [3.205, 2.873, 23.798], [1.436, 8.522, 18.025], [6.649, 2.691, 21.749], [8.454, 5.727, 25.81], [1.318, 1.594, 21.632], [1.65, 4.102, 22.073], [1.423, 6.758, 21.764], [9.785, 1.49, 19.915], [10.206, 8.13, 23.797], [6.706, 8.128, 23.793], [6.78, 7.694, 21.721], [10.207, 6.877, 25.382], [4.956, 5.726, 25.799], [3.03, 6.653, 19.796], [10.207, 2.88, 23.796], [8.718, 6.772, 21.598], [3.207, 6.872, 25.373], [3.206, 8.125, 23.789], [10.208, 1.624, 25.378], [6.708, 0.156, 23.986], [6.707, 1.622, 25.381], [3.342, 2.774, 21.716], [8.369, 4.002, 22.062], [8.458, 0.474, 25.804], [1.456, 9.539, 24.275], [3.207, 1.622, 25.382], [10.318, 8.063, 21.684], [4.966, 1.467, 22.046], [8.456, 8.169, 25.749], [3.154, 7.918, 21.628], [4.956, 8.167, 25.747], [8.458, 2.915, 25.752], [4.956, 4.284, 24.279], [6.707, 5.403, 23.988], [8.457, 4.291, 24.281], [3.375, 1.384, 20.12], [8.464, 9.249, 22.118], [6.681, 9.085, 20.305], [1.458, 8.167, 25.748], [4.958, 9.538, 24.275], [10.298, 4.097, 20.235], [8.356, 0.04, 20.412], [1.458, 5.726, 25.805], [7.53, 1.992, 17.304], [6.701, 2.877, 23.8], [0.116, 6.543, 19.546], [6.664, 1.256, 20.167], [6.837, 6.439, 20.008], [1.542, 4.057, 18.256], [5.293, 3.889, 14.616], [9.369, 9.073, 14.687], [6.248, 0.576, 17.32], [9.614, 2.35, 14.786], [6.858, 8.229, 18.38], [1.436, 4.343, 16.26], [10.41, 2.862, 16.43], [5.158, 2.117, 18.107], [8.249, 6.694, 12.473], [2.939, 7.4, 13.735], [8.576, 7.123, 18.374], [4.12, 6.002, 14.267], [6.28, 3.903, 20.109], [9.732, 1.974, 12.878], [0.446, 6.091, 16.667], [3.112, 9.361, 20.134], [3.732, 8.966, 16.221], [4.907, 6.774, 21.541], [7.824, 9.733, 13.551], [0.621, 8.689, 14.08], [3.196, 2.831, 16.206], [9.509, 8.656, 16.468], [7.702, 10.139, 18.311], [10.454, 7.474, 17.729], [10.323, 2.81, 18.467], [7.928, 3.154, 14.884], [3.084, 2.559, 18.374], [2.97, 5.375, 15.503], [5.315, 7.134, 15.122], [7.279, 5.107, 13.231], [6.625, 3.437, 18.316], [3.474, 8.55, 18.161], [1.431, 1.388, 18.504]]}, "run_times": ["melt and quench of 2 cells with the learned potential PET-MAD, 64 runs (180 atoms): 2,666 to 7,675 s each on 4 vCPUs (AMD EPYC, Intel Xeon).", "r²SCAN relaxation, 128 runs (180 atoms): 144 to 955 s each on 16 vCPUs (AMD EPYC, Intel Xeon).", "HSE06 single point, 4 runs (180 atoms): 532 to 933 s each on 16 vCPUs (AMD EPYC)."]}